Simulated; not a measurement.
{"formula": "Au7Al", "space_group": "Fm-3m", "property": "Mössbauer parameters", "of": {"nucleus": "197Au"}, "method": {"name": "r²SCAN", "program": "dft", "known_error": "Those of linear gold(I) were 11 to 38% too small, and those of square-planar gold(III) up to 1.9 mm/s off, most of all where the measured one is near zero."}, "notes": ["Spin–orbit coupling is left out, which can move the gradients at and beside Au. In our tests it moved some heavy elements' by next to nothing, and Bi's in Bi₂Se₃ by over half."], "values": {"sites": {"Au1": {"isomer_shift_mm_per_s": null, "quadrupole_splitting_mm_per_s": 0}, "Au2": {"isomer_shift_mm_per_s": null, "quadrupole_splitting_mm_per_s": 0.77, "Vzz_1e21_V_per_m2": 7.11, "asymmetry": 0.36, "Vzz_axis": "along ⟨110⟩ (towards a neighbouring Al)"}}}, "structure": {"cell": {"a": 8.199}, "sites": [["Au", "4a", 0, 0, 0], ["Au", "24d", 0, 0.25, 0.25], ["Al", "4b", 0.5, 0.5, 0.5]], "relaxed_in": "r²SCAN", "starting_structure": "a calculated one from the Alexandria database"}, "ground_state": {"method": "r²SCAN", "program": "dft", "energy_above_hull_meV_per_atom": 52, "magnetic_order": "none"}, "notes_on_the_results": {"notes": ["The parameters are for atoms at rest. Velocities are for the γ ray of 77.3 keV. The splitting has the sign of eQVzz, for the ground level's tabulated quadrupole moment Q of +547 mb (Stone, IAEA, INDC(NDS)-0833, 2021). A site's number counts its element's sites in the structure's order.", "At Au1 the isomer shift comes out as −1.34 mm/s.", "At Au2 the isomer shift comes out as −0.29 mm/s.", "By Löwdin's projections in the DFT code, Au1's d orbitals hold 9.79 electrons; Au2's d orbitals hold 9.73 electrons, and dxy + dx²−y² − (dxz + dyz)/2 − dz² is +0.04, with z along the axis of Vzz. These counts move charge from anions to cations, so they compare only between sites with like neighbours, and to about 0.03 electron. A positive imbalance makes Vzz more positive, but uneven p orbitals, which aren't counted, often outweigh it.", "The isomer shift is against a source in Pt, from the density at the nucleus by a straight line that is fitted to the measured shifts of 12 sites. It misses those by nearly a fifth of their range, so the shift isn't given as a value."]}, "run_times": {"this_property": ["r²SCAN single point with electric field gradients (8 atoms, 14×14×14 k-mesh): 42 s on 4 vCPUs (Intel Xeon).", "r²SCAN single point with electric field gradients on a coarser k-mesh as a check (8 atoms, 11×11×11 k-mesh): 17 s on 4 vCPUs (Intel Xeon).", "r²SCAN single point (8 atoms, 9×9×9 k-mesh): 10 s on 4 vCPUs (AMD EPYC).", "Together these used 4.6 vCPU-minutes."]}}